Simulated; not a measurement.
{"formula": "Sr2LaSbO6", "space_group": "P2_1/c", "property": "spin–orbit splittings at the band edges", "method": {"name": "r²SCAN with spin–orbit coupling", "program": "dft", "known_error": "In our tests on 11 semiconductors with no atom heavier than tellurium, r²SCAN's split-off energies were typically 5% under the measured ones (in Carrier and Wei, arXiv:cond-mat/0403409), while its gaps are usually too narrow, and its spin splittings have had only one test against measurement (Sakano et al., arXiv:1205.3005)."}, "notes": ["The bands, and so the gap, were made self-consistent with spin–orbit coupling, with no atom moved.", "The crystal has an inversion, which with time reversal keeps every level twofold, so no band's spins are split.", "Coordinates of k are in the reciprocal axes of the conventional cell.", "The remaining notes are on the crystal's structure and ground state.", "The gap in r²SCAN is typically 20 to 30% too narrow, by our tests."], "caution": "The crystal's structure or ground state is in some doubt; see the notes after the results.", "structure": {"cell": {"a": 5.907, "b": 6.055, "c": 10.265, "beta": 124.68}, "sites": [["Sr", "4e", 0.2619, 0.0444, 0.7494], ["La", "2a", 0, 0, 0], ["Sb", "2d", 0.5, 0, 0.5], ["O", "4e", 0.1792, 0.0367, 0.2742], ["O", "4e", 0.2746, 0.6858, 0.0464], ["O", "4e", 0.3758, 0.2289, 0.0556]], "relaxed_in": "r²SCAN", "starting_structure": "a calculated one from the Materials Project"}, "values": {"r²SCAN_gap_without_the_coupling_eV": 4.49, "r²SCAN_gap_with_the_coupling_eV": 4.49, "valence_top_at": "zone-boundary point k = (0.5, 0, 0)", "conduction_bottom_at": "Γ", "valence_spin_splitting_meV": 0, "valence_spin_splitting_coefficient_α_eV_Å": 0, "conduction_spin_splitting_meV": 0, "conduction_spin_splitting_coefficient_α_eV_Å": 0}, "ground_state": {"method": "r²SCAN", "program": "dft", "energy_above_hull_meV_per_atom": 0, "magnetic_order": "none"}, "notes_on_the_results": {"notes": ["Without the coupling, neither edge is a threefold level that lies clear of the other bands, so no split-off energy is given.", "The remaining notes are on the crystal's structure and ground state.", "Learned potentials relaxed some other structures of this formula and put them higher, and DFT didn't calculate them, so one may still be lower."]}, "run_times": {"this_property": ["r²SCAN+SOC single point with band energies (20 atoms, 36 k-points, with a search for the band edges): 15 min on 16 vCPUs (Intel Xeon)."]}}